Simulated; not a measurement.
{"material": "amorphous LaYO₃ on InGaAs₂", "family": "amorphous insulators on silicon, germanium and other cubic channels", "design": {"channel": "InGaAs2", "host": "La", "guest": "Y", "share": 0.5, "nitrogen": 0}, "what": "one cell of amorphous LaYO₃", "formula": "La19Y19O57", "method": "Quenched from the melt with the learned potential PET-MAD, which also gave the vibrations, and relaxed with its cell in r²SCAN (our DFT code). The gap with vibrations is from one snapshot, so its difference from the gap at rest is noisy. A gap is at Γ. It passes over one filled level for every 20 anions, and up to as many empty ones that are spread over fewer than ten atoms. The optical permittivity is from r²SCAN in VASP.", "check_against_measurements": {"summary": "This method failed its check, against internal photoemission from one group on 12 channels and photoemission from seven groups on silicon. Between channels, a change in the insulator's conduction edge over the channel's valence edge was 0.68 eV off (root mean square), where 0.5 was allowed and predicting no change gives 0.70. A change of insulator was 0.69 eV off for electrons, against 0.64, and 0.87 for holes, against 0.92. Without silica, both were about twice as far off as predicting no change. Against internal photoemission, the conduction edges of insulators other than silica lay 0.5 eV too low on silicon, on average, and 0.5 eV too high on germanium. Barriers for holes were 0.7 eV too high on average, and Al₂O₃'s and HfO₂'s on silicon 0.9 to 2.3 eV too high. Nine of the alloy channels weren't compared, SiGe among them. The channel's gap, which the barrier for electrons subtracts, is unchecked, as are the density, the permittivity and the bonds.", "properties": {}}, "caveats": ["By our own rule, a cell is partly crystallised if its cations' strongest Bragg peak is over half a perfect crystal's. Glassy ones have 0.15 to 0.4 of it, and some lie between.", "The hybrid's gaps of these glasses can miss those of real films by about 2 eV either way. Silica's is 9.9 eV against a measured 8.9 (Afanas'ev and Stesmans, 2000)."], "quench_ps": 13.8, "partly_crystallised": false, "density_g_cm3": 5.573, "optical_permittivity_zz": 3.969, "gap_ev": {"r2scan": 3.854, "hse06": 4.843, "dielectric_dependent_pbe0": 5.594, "dielectric_dependent_pbe0_with_vibrations": 5.462}, "cations": {"La": {"anions_around": 6.211, "median_bond_angstrom": 2.456}, "Y": {"anions_around": 5.947, "median_bond_angstrom": 2.29}}, "largest_force_left_ev_angstrom": 0.023, "structure_from_learned_potential": {"lattice_angstrom": [[11.606, 0.0, 0.0], [0.0, 11.606, 0.0], [0.0, 0.0, 11.606]], "sites_fractional": [["O", 0.9553, 0.6694, 0.9659], ["O", 0.5214, 0.9477, 0.9433], ["Y", 0.0268, 0.7968, 0.1042], ["La", 0.356, 0.6019, 0.0201], ["La", 0.0765, 0.8117, 0.4447], ["O", 0.7921, 0.4254, 0.3899], ["Y", 0.3868, 0.664, 0.7254], ["O", 0.7089, 0.6709, 0.1974], ["La", 0.0827, 0.4609, 0.9146], ["Y", 0.6048, 0.1283, 0.5335], ["Y", 0.0805, 0.5142, 0.5884], ["La", 0.6344, 0.4622, 0.5365], ["O", 0.5538, 0.4354, 0.3363], ["O", 0.1542, 0.9299, 0.5903], ["La", 0.7857, 0.0157, 0.2901], ["Y", 0.8591, 0.275, 0.7306], ["Y", 0.1356, 0.1161, 0.8923], ["O", 0.0839, 0.4116, 0.393], ["O", 0.5175, 0.2284, 0.1533], ["O", 0.201, 0.7031, 0.1116], ["O", 0.0358, 0.1318, 0.0534], ["Y", 0.895, 0.9755, 0.9228], ["La", 0.1271, 0.5291, 0.2296], ["O", 0.4165, 0.5032, 0.8313], ["O", 0.3409, 0.9698, 0.2029], ["La", 0.6136, 0.4388, 0.9033], ["O", 0.2505, 0.1777, 0.6015], ["O", 0.7464, 0.8598, 0.8909], ["Y", 0.8998, 0.2612, 0.0583], ["O", 0.3136, 0.226, 0.2892], ["O", 0.7262, 0.4121, 0.7213], ["La", 0.836, 0.558, 0.0832], ["La", 0.8208, 0.9392, 0.5959], ["Y", 0.4146, 0.38, 0.2294], ["Y", 0.6004, 0.9011, 0.7781], ["O", 0.4588, 0.7408, 0.1283], ["La", 0.3306, 0.9185, 0.9832], ["O", 0.8539, 0.2145, 0.2491], ["O", 0.1194, 0.8921, 0.2545], ["Y", 0.3018, 0.7906, 0.249], ["Y", 0.3302, 0.5954, 0.4645], ["La", 0.3488, 0.2869, 0.9957], ["Y", 0.5639, 0.7946, 0.5103], ["O", 0.9945, 0.4295, 0.0996], ["O", 0.6504, 0.6483, 0.4289], ["O", 0.0416, 0.5829, 0.7596], ["O", 0.2434, 0.4379, 0.074], ["O", 0.994, 0.3352, 0.6096], ["O", 0.2642, 0.9981, 0.8029], ["O", 0.4952, 0.471, 0.0826], ["O", 0.5247, 0.2964, 0.5831], ["O", 0.4507, 0.8444, 0.6672], ["O", 0.8588, 0.9042, 0.1075], ["Y", 0.4736, 0.0823, 0.2814], ["La", 0.0584, 0.1114, 0.5998], ["O", 0.3457, 0.5438, 0.2781], ["O", 0.9649, 0.6538, 0.2216], ["Y", 0.6864, 0.3188, 0.2545], ["O", 0.4825, 0.5923, 0.5821], ["O", 0.7029, 0.6152, 0.9316], ["O", 0.2117, 0.2932, 0.8514], ["O", 0.434, 0.7444, 0.3813], ["Y", 0.3276, 0.994, 0.6215], ["O", 0.8493, 0.1536, 0.5433], ["O", 0.7343, 0.3685, 0.0726], ["O", 0.9367, 0.8531, 0.7463], ["O", 0.2728, 0.1109, 0.0273], ["O", 0.975, 0.1068, 0.7808], ["O", 0.5026, 0.2615, 0.8753], ["O", 0.6387, 0.1656, 0.3542], ["O", 0.2668, 0.4319, 0.5542], ["O", 0.0844, 0.9117, 0.9507], ["O", 0.3015, 0.7438, 0.8748], ["O", 0.792, 0.1333, 0.9577], ["La", 0.6067, 0.1269, 0.9988], ["La", 0.1608, 0.0836, 0.2082], ["O", 0.0803, 0.1619, 0.4018], ["O", 0.1901, 0.6792, 0.3695], ["O", 0.9717, 0.6493, 0.5207], ["La", 0.8359, 0.658, 0.3759], ["O", 0.4431, 0.046, 0.4776], ["La", 0.1234, 0.7959, 0.7744], ["La", 0.836, 0.6818, 0.7931], ["Y", 0.2203, 0.2831, 0.4411], ["La", 0.3711, 0.331, 0.7004], ["O", 0.2323, 0.668, 0.6216], ["O", 0.8888, 0.8712, 0.4123], ["O", 0.6679, 0.0484, 0.6978], ["O", 0.9331, 0.3463, 0.8846], ["La", 0.6588, 0.8209, 0.0686], ["O", 0.6696, 0.9461, 0.4599], ["O", 0.6209, 0.9954, 0.1744], ["Y", 0.9278, 0.2949, 0.4163], ["Y", 0.5412, 0.6218, 0.2681], ["O", 0.6999, 0.7847, 0.657]]}, "structure_after_r2scan": {"lattice_angstrom": [[11.951, 0.045, -0.14], [0.045, 11.174, 0.037], [-0.14, 0.037, 11.694]], "sites_fractional": [["O", 0.9562, 0.6554, 0.9647], ["O", 0.5348, 0.9549, 0.9407], ["Y", 0.0269, 0.7967, 0.1009], ["La", 0.349, 0.5991, 0.0219], ["La", 0.0639, 0.8181, 0.4317], ["O", 0.7919, 0.4189, 0.3875], ["Y", 0.4072, 0.6849, 0.7355], ["O", 0.7046, 0.6619, 0.1995], ["La", 0.0807, 0.4627, 0.9201], ["Y", 0.5872, 0.1238, 0.5333], ["Y", 0.0628, 0.494, 0.5856], ["La", 0.6273, 0.4607, 0.5403], ["O", 0.5549, 0.4385, 0.3353], ["O", 0.1275, 0.9329, 0.5861], ["La", 0.7835, 0.0122, 0.3034], ["Y", 0.8401, 0.2625, 0.7574], ["Y", 0.1363, 0.1098, 0.8893], ["O", 0.0799, 0.4105, 0.4016], ["O", 0.5132, 0.2224, 0.1557], ["O", 0.1939, 0.694, 0.1142], ["O", 0.0352, 0.132, 0.0447], ["Y", 0.8998, 0.9759, 0.9156], ["La", 0.1261, 0.5247, 0.2347], ["O", 0.4199, 0.5052, 0.834], ["O", 0.3393, 0.9689, 0.198], ["La", 0.6077, 0.4422, 0.9054], ["O", 0.2569, 0.1752, 0.5956], ["O", 0.7503, 0.8642, 0.8889], ["Y", 0.8984, 0.2575, 0.0592], ["O", 0.3213, 0.2218, 0.2932], ["O", 0.7158, 0.4161, 0.7278], ["La", 0.8384, 0.5539, 0.0863], ["La", 0.8306, 0.9333, 0.5906], ["Y", 0.4146, 0.3793, 0.2318], ["Y", 0.6205, 0.9318, 0.7764], ["O", 0.4484, 0.7427, 0.1266], ["La", 0.3497, 0.9206, 0.9801], ["O", 0.8448, 0.2081, 0.2415], ["O", 0.1191, 0.8948, 0.2473], ["Y", 0.2962, 0.7873, 0.2489], ["Y", 0.3269, 0.6108, 0.4766], ["La", 0.3527, 0.286, 0.9905], ["Y", 0.5621, 0.8018, 0.5167], ["O", 0.9923, 0.4195, 0.1136], ["O", 0.6481, 0.6525, 0.4337], ["O", 0.0813, 0.5783, 0.7562], ["O", 0.2423, 0.4282, 0.0822], ["O", 0.9642, 0.3261, 0.6077], ["O", 0.2556, 0.9891, 0.7938], ["O", 0.4884, 0.4661, 0.0817], ["O", 0.5086, 0.2991, 0.5811], ["O", 0.4718, 0.8664, 0.6826], ["O", 0.8595, 0.9026, 0.0984], ["Y", 0.4739, 0.0714, 0.2806], ["La", 0.0606, 0.1267, 0.6012], ["O", 0.344, 0.5441, 0.2906], ["O", 0.9648, 0.6542, 0.2248], ["Y", 0.6837, 0.3214, 0.2576], ["O", 0.4823, 0.5951, 0.5896], ["O", 0.7027, 0.6215, 0.9396], ["O", 0.2104, 0.2947, 0.8474], ["O", 0.4327, 0.7524, 0.3836], ["Y", 0.3145, 0.9676, 0.6155], ["O", 0.8861, 0.1088, 0.4881], ["O", 0.7278, 0.36, 0.0725], ["O", 0.9329, 0.8457, 0.7526], ["O", 0.2708, 0.1084, 0.0207], ["O", 0.9752, 0.1086, 0.7774], ["O", 0.509, 0.2514, 0.8841], ["O", 0.6308, 0.1709, 0.3632], ["O", 0.254, 0.4449, 0.5618], ["O", 0.0805, 0.9083, 0.9462], ["O", 0.306, 0.7448, 0.8782], ["O", 0.7947, 0.1472, 0.93], ["La", 0.6209, 0.1345, 0.0141], ["La", 0.1658, 0.0893, 0.2023], ["O", 0.0966, 0.1654, 0.3877], ["O", 0.1878, 0.6836, 0.3749], ["O", 0.9704, 0.6473, 0.524], ["La", 0.8313, 0.6422, 0.3767], ["O", 0.44, 0.0234, 0.478], ["La", 0.1251, 0.7951, 0.7716], ["La", 0.8264, 0.6804, 0.7959], ["Y", 0.2294, 0.2823, 0.4388], ["La", 0.3628, 0.338, 0.6999], ["O", 0.2756, 0.74, 0.619], ["O", 0.8733, 0.8518, 0.4019], ["O", 0.701, 0.0779, 0.6858], ["O", 0.9215, 0.3632, 0.8902], ["La", 0.6685, 0.8185, 0.0642], ["O", 0.6691, 0.9489, 0.4676], ["O", 0.6213, 0.99, 0.1805], ["Y", 0.9315, 0.2833, 0.4022], ["Y", 0.5384, 0.6296, 0.2735], ["O", 0.698, 0.789, 0.6649]]}, "run_times": ["r²SCAN and HSE06 on the channel's crystal in our DFT code (8 atoms): 279 s on 16 vCPUs (AMD EPYC).", "melt, quench and vibrations of the glass with PET-MAD, 6 runs (95 atoms): 1,310 to 1,797 s each on 4 vCPUs (AMD EPYC).", "r²SCAN relaxation of the glass in our DFT code, 6 runs (95 atoms): 314 to 618 s each on 16 vCPUs (AMD EPYC, Intel Xeon).", "levels of the glass in our DFT code, once with HSE06 and twice with dielectric-dependent PBE0, 6 runs (95 atoms): 247 to 301 s each on 16 vCPUs (AMD EPYC).", "melt and quench of the insulator on the channel with PET-MAD, 10 runs (230 atoms): 493 to 1,729 s each on 16 vCPUs (AMD EPYC, Intel Xeon).", "r²SCAN relaxation of the stack in our DFT code, 10 runs (230 atoms): 365 to 614 s each on 16 vCPUs (AMD EPYC, Intel Xeon)."]}